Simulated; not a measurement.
{"formula": "Ca2Nb2O7", "space_group": "C2/m", "property": "relaxed structure and formation energy", "method": {"name": "r²SCAN", "program": "dft", "known_error": "On oxides and halides in our tests, it missed measured formation enthalpies by 0.07 eV per atom and volumes by 1% on average. Its competing phases and elements may have used one too. Put on one zero, their energies agreed within 0.13 meV per atom in nine of ten, but about one magnetic run in fifty ended in another state."}, "notes": ["A learned potential took the relaxation's first steps, and DFT finished it. No distortion of lower symmetry was looked for, except any that an order of spins or orbitals brings, so the crystal may be unstable against one.", "The hull is built from a list of measured and predicted phases of these elements, in the same method. Most of those were relaxed by a learned potential and then loosely by DFT, which in a few left the potential's cell as it was.", "In our tests the cohesive energies of 22 transition metals missed by 0.4 eV per atom on average, and a compound carries its elements' errors in proportion.", "A label such as O1 counts that element's sites, in the structure's order.", "The formation energy is relative to fcc Ca, bcc Nb and O₂ molecules.", "In a wide-gap oxide of Ti, V, Nb, Ta, Mo or W, the gap in r²SCAN is typically 0 to 15% below the measured edge of absorption, by our tests."], "values": {"formation_energy_eV_per_atom": -3.17, "energy_above_hull_meV_per_atom": 30, "cohesive_energy_eV_per_atom": 6.53, "band_gap_eV": 4.6, "gap_is_direct": false, "least_direct_gap_eV": 4.67, "density_g_per_cm3": 3.57, "volume_Å3_per_atom": 15.99, "magnetic_order": "none", "dimensions_of_bonding": 3, "is_polar": false, "nearest_neighbours_Å": {"Nb–O": 1.83, "Ca–O": 2.28}, "neighbours": {"Ca": "6 O (2 at 2.28, 2 at 2.35 and 2 at 2.40 Å)", "Nb": "5 O (4 at 1.83 to 1.92 and 1 at 2.31 Å) [distorted NbO₅ trigonal bipyramid]", "O1": "2 Nb at 1.92 Å (180° apart)", "O2": "2 Nb at 1.91 and 2.31 Å and 2 Ca at 2.40 Å", "O3": "1 Nb at 1.83 Å and 2 Ca at 2.28 and 2.35 Å"}, "shortest_distances_of_other_pairs_Å": {"Nb–Nb": 3.33, "Ca–Nb": 3.48, "Ca–Ca": 3.6}, "lowest_mixture_of_other_formulas": [{"formula": "CaNb2O6", "space_group": "Pbcn", "share_of_atoms": 0.545, "formation_energy_eV_per_atom": -3.127, "structure_is_from": "the Materials Project"}, {"formula": "Ca4Nb2O9", "space_group": "P2_1/c", "share_of_atoms": 0.455, "formation_energy_eV_per_atom": -3.243, "structure_is_from": "the Materials Project"}], "energy_above_that_mixture_meV_per_atom": 10}, "measured": ["Measured on Ca2Nb2O7 (phase not stated): band gap 4.3 eV (powder).", "Measured on Ca2Nb2O7 (phase not stated): density 4.496 g/cm³ (from XRD lattice parameters).", "Measured on Ca2Nb2O7 (phase not stated): density 4.39 g/cm³.", "Measured on Ca2Nb2O7 (P21): density 4.39 g/cm³.", "Measured on Ca2Nb2O7 (P21): formation enthalpy -3.153 eV/atom (298.15 K).", "Measured on Ca2Nb2O7 (P21): formation enthalpy -3346 kJ/mol (298.15 K).", "Measured on Ca2Nb2O7 (Pna21): volume 12.72 Å³/atom (diffraction)."], "structure": {"cell": {"a": 6.793, "b": 9.64, "c": 5.471, "beta": 101.02}, "sites": [["Ca", "4g", 0, 0.312, 0], ["Nb", "4i", 0.2532, 0, 0.3938], ["O", "2c", 0, 0, 0.5], ["O", "4i", 0.4321, 0, 0.7093], ["O", "8j", 0.2298, 0.1592, 0.2078]], "relaxed_in": "r²SCAN", "before_relaxation": {"source": "a calculated one from the Alexandria database", "space_group": "C2/m", "cell": {"a": 6.868, "b": 9.782, "c": 5.544, "beta": 101.12}, "sites": [["Ca", "4g", 0, 0.3125, 0], ["Nb", "4i", 0.2529, 0, 0.3923], ["O", "2c", 0, 0, 0.5], ["O", "4i", 0.4321, 0, 0.7098], ["O", "8j", 0.2288, 0.1592, 0.2052]]}}, "notes_on_the_results": {"notes": ["Through its 6 O, Ca shares edges with 3 Ca and 2 Nb, and corners with 4 Nb. Through its 5 O, Nb shares edges with 2 Ca and 1 Nb, and corners with 4 Ca and 1 Nb (Nb–O–Nb 180°).", "The crystal lies 30 meV per atom above another structure of this formula, in space group Pna2_1. That structure has a formation energy of −3.200 eV per atom and 12.7 Å³ per atom, and is listed with 88 atoms in its primitive cell. On its own mesh of k-points, that structure's gap is 3.6 eV in r²SCAN. The Materials Project or the COD lists a sample in that space group.", "No moments survive from a start with parallel spins.", "The band gap is indirect, from the zone-boundary point k = (0, 1, 0.5) to a point near k = (0.45, 0.05, 0.42). The least direct gap lies at a point near k = (0.47, 0, 0.19). Here k is in the reciprocal axes of the conventional cell."]}, "run_times": {"relaxation_and_ground_state": ["The learned potential PET-MAD, first guess at the structure, which DFT may not use (11 atoms): 9 s on 4 vCPUs (Intel Xeon).", "r²SCAN single point, 2 runs (11 atoms): 10 s (240 k-points) and 11 s (60 k-points, spin-polarised) on 4 vCPUs (AMD EPYC).", "r²SCAN relaxation (11 atoms, 60 k-points, 5 steps): 8 s on 4 vCPUs (AMD EPYC).", "r²SCAN single point with band energies (11 atoms, 60 k-points, bands at 105 k-points): 7 s on 16 vCPUs (AMD EPYC).", "r²SCAN single point with band energies, 2 runs (11 atoms, 60 k-points): 6 s (bands at 25 k-points) and 7 s (bands at 30 k-points) on 4 vCPUs (AMD EPYC).", "Together these used 5.3 vCPU-minutes."]}}